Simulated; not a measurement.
{"formula": "Ba3P6O6N8", "space_group": "P-3", "property": "point defect", "of": {"defect": "Ba vacancy", "site": ["Ba", "1a", 0, 0, 0]}, "method": {"name": "r²SCAN supercell at one k-point, searched from several starting structures in PBEsol, corrected for its size, and set against HSE06's band edges", "program": "VASP 6.6.1, with our DFT code for the band edges and the permittivity, and pydefect 0.10.1 for the correction", "known_error": "This sort of defect wasn't checked systematically, but donors' levels deeper than 0.1 eV were 0.4 eV from measured ones on average, and anion vacancies' 0.6 eV, and localised holes were up to 0.8 eV too deep; formation energies were 0.5 eV off for Schottky and Frenkel pairs, nearly all in halides, and a like calculation of neutral oxygen vacancies was 0.8 eV off."}, "notes": ["At a charge of 0 or above, the vacancy's holes can bond the anions around it in many ways. So further starting structures brought those anions together, or moved one towards the empty site. The most promising new structures, if any, were also relaxed in r²SCAN, and count where it finds them clearly lower. A still lower one isn't ruled out.", "The remaining notes are on the crystal's structure and ground state.", "The gap in r²SCAN is typically 20 to 30% too narrow, by our tests."], "caution": "Some of these results are doubtful; see the notes after them.", "structure": {"cell": {"a": 7.419, "c": 6.333}, "sites": [["Ba", "1a", 0, 0, 0], ["Ba", "2d", "1/3", "2/3", 0.1146], ["P", "6g", 0.1763, 0.4002, 0.6027], ["O", "6g", 0.0772, 0.3679, 0.8211], ["N", "2d", "1/3", "2/3", 0.5724], ["N", "6g", 0.0229, 0.3283, 0.4019]], "relaxed_in": "r²SCAN", "starting_structure": "a measured one from the Crystallography Open Database"}, "values": {"host_band_gap_eV": 6.03, "stable_charges": [0, -1, -2], "further_charges_may_be_stable": true, "transition_levels": [{"charges": "0/-1", "above_valence_band_eV": null, "below_conduction_band_eV": null}, {"charges": "-1/-2", "above_valence_band_eV": 0.96, "below_conduction_band_eV": 5.06, "kind": "hole localised at the defect"}], "formation_energy_with_fermi_level_at_valence_band_top_eV": {"0": null, "-1": 6.59, "-2": 7.56}, "formation_energy_with_fermi_level_in_mid_gap_eV": 1.53, "growth_for_these_energies": {"chemical_potentials_from_elements_at_0_K_eV": {"Ba": -3.38}, "in_equilibrium_with": ["solid Ba₃P₁₄ from the Materials Project", "solid BaP₁₀ from the Materials Project", "solid Ba₃(PO₄)₂ from the Materials Project"]}, "unpaired_electrons": {"-1": 1, "-2": 0}, "capture_of_a_carrier": {"charge_before": -1, "captures": "electron", "zero_phonon_line_eV": 5.06, "relaxation_energy_eV": 1.03, "mean_phonon_energy_meV": 87, "huang_rhys_factor": 11.8, "classical_barrier_to_nonradiative_capture_eV": 3.93, "emission_peak_if_radiative_eV": 4.03, "emission_width_at_300_K_eV": 0.73}}, "ground_state": {"method": "r²SCAN", "program": "our DFT code", "energy_above_hull_meV_per_atom": 0, "magnetic_order": "none"}, "notes_on_the_results": {"notes": ["Charges from +2 to −2 were calculated, in a supercell of 69 atoms whose images lie 9.8 Å apart. There, at one mean-value k-point, away from Γ, VASP relaxed 22 defect structures with PBEsol, and then, with r²SCAN, the best at each charge that the defect held. A relaxation stops, often at its first step in the second functional, once it is predicted to gain under 4 meV more in the first or 8 meV in the second, and that gain is counted. One that runs out of steps may have up to 50 meV left. The size correction (after Kumagai and Oba) uses a static permittivity of 9.9 to 11.0 by axis. Of two sites it is on the one that is lowest at a charge of −2, by 0.07 eV in PBEsol. Its other charges were started only there, and on another site its levels may differ.", "Aligned by the mean electrostatic potential, HSE06's valence-band top lies 0.64 eV below r²SCAN's, and its conduction-band bottom 0.28 eV above r²SCAN's, whose gap is 5.11 eV with the supercell's settings. Unless it is said below, a deep level stays put while those edges move, so its depth changes by that edge's shift.", "The level (0/−1) isn't given: a further hole may well be held like the one before it, but this method can't show how deeply. At the level (−1/−2) the hole is localised on a pair of N that were 2.95 Å apart. Its energy is taken from the orbital that it empties, in the distorted cell with that orbital filled, since r²SCAN would spread it out, and moves with the valence-band top from r²SCAN to HSE06. It isn't known whether the defect can turn positive.", "At a charge of −2, its 6 nearest O (at first 2.74 Å away) move about 0.05 Å outwards. At a charge of −1 the defect has the localised hole. It is shared by two N, which close from 2.95 to 2.57 Å and hold 47% and 26% of its orbital.", "By these energies the crystal can't form from N₂ and O₂ at 1000 K and 1 bar (−1.03 eV for N and −1.10 eV for O), so the growth that needs the least of those gases is taken, whether or not it is the best.", "At a charge of −1 the defect can capture an electron from the conduction-band bottom, which frees 5.06 eV. The atoms then move, by 2.1 amu^½ Å in mass-weighted distance, and give 1.03 eV to phonons, so the emission peaks at 4.03 eV. Of that relaxation, 0.33 eV is the correction for the cell's size, mostly for the ions' polarisation beyond it. The motion and its forces are only those within the cell. By the forces that set off that motion, the phonons' mean energy is 87 meV, and so the Huang–Rhys factor is 12. That makes the band 0.71 eV wide at half its height in the cold, and 0.73 eV at 300 K. The two states' parabolas cross 3.9 eV up, which is the classical barrier to capture without light. Any error in HSE06's gap passes into these energies. Stiff modes rule the phonons' mean energy, so the Huang–Rhys factor is a lower bound. The electron is taken from its band's edge, though by this method it first traps itself in this crystal, by 1.42 eV, which would lower the zero-phonon line by as much. In our tests in GaN, this method's emission peaks were 0.15 to 0.9 eV too low.", "These further numbers aren't settled. A state at a charge of 0 isn't counted, since this method can't put a further, loosely held hole on the same footing as the trapped first one. If it is counted, then by r²SCAN's own states, at +2, +1, 0, −1 and −2, without the trapped one, the metastable (0/−1) lies 1.51 eV above the valence-band top.", "By this method a hole also traps itself in the perfect crystal, by 0.23 eV, so no more than the rest of its depth binds it to the defect.", "These numbers aren't settled, and are only for information. With the Fermi level at the valence-band top, the formation energy came out at 6.43 eV or less at a charge of 0. A bound isn't a run's energy, but that of the next charge with a weakly bound carrier added.", "With the Fermi level less than 2.25 eV below the conduction-band bottom its energy is below zero, so it would form until it had pushed the Fermi level back.", "HSE06 often makes so wide a gap too narrow, by a few tenths of an eV or, in the widest, by over 2 eV, so levels may lie further from one edge or both than is given, and one just inside the true gap may be missed. The edges' error also passes into the formation energies of charged states, and of those with a shallow or localised carrier."]}, "run_times": {"this_property": ["Our DFT code, r²SCAN single point (23 atoms, 36 k-points): 11 s on 4 vCPUs (AMD EPYC).", "Our DFT code, HSE06 single point with band energies (23 atoms, 18 k-points, bands at 2 k-points): 61 s on 16 vCPUs (AMD EPYC).", "Our DFT code, r²SCAN single point with band energies (23 atoms, 80 k-points, bands at 4 k-points): 15 s on 4 vCPUs (AMD EPYC).", "Our DFT code, r²SCAN DFPT Γ-point phonons, permittivity and Born charges with their ground state (23 atoms, 36 k-points, further k-points of its own for the field's response): 33 s on 16 vCPUs (AMD EPYC).", "pydefect, finite-size charge corrections, 26 runs: 2 to 4 s each on 4 vCPUs (AMD EPYC), summing to 71 s.", "Its runs, timed or not, include those on the perfect crystal, and any on an element, but not those behind its hull of competing phases."]}}